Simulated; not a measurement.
{"formula": "Li4Pd2TlGe", "space_group": "P-4m2", "property": "Bader charges", "method": {"name": "r²SCAN, with Bader's analysis of the density", "program": "our DFT code", "known_error": "In our tests on over 100 crystals, our DFT code's and VASP's mean charges of an element differed by 0.01 e in the median, and by about 0.3 e at most, in perchlorates, where our DFT code's match a calculation with all the electrons."}, "notes": ["A Bader charge is not an oxidation state: in a salt it's usually smaller, and in an alloy it also counts how the atoms share the space.", "Our own script averages the atoms' charges, and gives any maximum of the density on a bond between two like atoms of a non-metal or metalloid to those atoms.", "Electrons between the atoms, as in an electride, count as an atom's unless the density has a maximum there.", "The values leave out spin–orbit coupling."], "values": {"mean_charges_e": {"Li": 0.85, "Pd": -1.11, "Tl": -0.67, "Ge": -0.53}, "mean_basin_volumes_Å3": {"Li": 3.5, "Pd": 26.4, "Tl": 30.9, "Ge": 22.9}}, "structure": {"cell": {"a": 4.331, "c": 6.437}, "sites": [["Li", "1a", 0, 0, 0], ["Li", "1c", 0.5, 0.5, 0.5], ["Li", "2g", 0, 0.5, 0.2712], ["Pd", "2g", 0, 0.5, 0.7163], ["Tl", "1b", 0.5, 0.5, 0], ["Ge", "1d", 0, 0, 0.5]], "relaxed_in": "r²SCAN", "starting_structure": "a calculated one from the Open Quantum Materials Database"}, "ground_state": {"method": "r²SCAN", "program": "our DFT code", "energy_above_hull_meV_per_atom": 0, "magnetic_order": "none"}, "run_times": {"this_property": ["Our DFT code, r²SCAN single point with Bader charges (8 atoms, 720 k-points): 10 s on 4 vCPUs (AMD EPYC)."]}}